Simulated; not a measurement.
{"formula": "Tm2Te5O13", "space_group": "P-1", "property": "band gap", "method": {"name": "HSE06, without phonons or spin–orbit coupling, but for the values that name the coupling", "program": "our DFT code", "known_error": "In our tests on crystals other than halides to which it gave 4 to 6 eV, HSE06 missed 14 measured band gaps by 0.4 eV on average, nearly always too narrow, and 28 edges of absorption by as much, either way."}, "notes": ["HSE06's band edges were sought on its k-mesh, at points where the ground state's bands lie at or near their edges, and where its own levels pointed to a narrower gap. So a place that symmetry doesn't fix is usually taken from those bands, and is only rough.", "Real 4f levels can lie within the gap, and absorb light below it.", "Coordinates of k are in the reciprocal axes of the conventional cell.", "The remaining notes are on the crystal's structure and ground state.", "Tm is calculated as trivalent, with its 4f electrons held in the core, so their moment and levels are left out. Its PAW file is pslibrary's, regenerated with an added f projector that was set by agreement with VASP.", "Tm's empty 4f level may really lie below the conduction band, and narrow the gap.", "The ground state's values with spin–orbit coupling are our DFT code's without it, plus the changes that VASP finds in r²SCAN, since our DFT code can't add it with our PAW files that hold 4f electrons in the core."], "structure": {"cell": {"a": 6.841, "b": 8.54, "c": 10.423, "alpha": 88.52, "beta": 86.6, "gamma": 74.87}, "sites": [["Tm", "2i", 0.0011, 0.2631, 0.2625], ["Tm", "2i", 0.4484, 0.4698, 0.3195], ["Te", "2i", 0.1272, 0.3481, 0.6048], ["Te", "2i", 0.1579, 0.8053, 0.1358], ["Te", "2i", 0.2724, 0.3962, 0.981], ["Te", "2i", 0.2915, 0.8803, 0.4704], ["Te", "2i", 0.4357, 0.9051, 0.8029], ["O", "2i", 0.0421, 0.3511, 0.065], ["O", "2i", 0.0579, 0.82, 0.5354], ["O", "2i", 0.0638, 0.2682, 0.7803], ["O", "2i", 0.0649, 0.0179, 0.1939], ["O", "2i", 0.1261, 0.4915, 0.3962], ["O", "2i", 0.2347, 0.4993, 0.6841], ["O", "2i", 0.3119, 0.7351, 0.7901], ["O", "2i", 0.3288, 0.2259, 0.2783], ["O", "2i", 0.3357, 0.7379, 0.2692], ["O", "2i", 0.337, 0.5132, 0.1156], ["O", "2i", 0.3442, 0.9851, 0.6232], ["O", "2i", 0.4592, 0.1919, 0.0172], ["O", "2i", 0.4675, 0.6715, 0.4984]], "relaxed_in": "r²SCAN+rVV10", "starting_structure": "a measured one from the Crystallography Open Database"}, "values": {"band_gap_eV": 4.16, "gap_type": "indirect", "valence_top_at": "zone-boundary point k = (0.5, 0, 0)", "conduction_bottom_at": "zone-boundary point k = (0, 0.5, 0.5)", "least_direct_gap_eV": 4.29, "least_direct_gap_at": "near k = (0.48, 0.07, −0.07)", "band_gap_with_spin_orbit_eV": 4.13, "least_direct_gap_with_spin_orbit_eV": 4.25}, "ground_state": {"method": "r²SCAN+rVV10", "program": "our DFT code", "energy_above_hull_meV_per_atom": 3, "band_gap_eV": 3.34, "band_gap_with_spin_orbit_eV": 3.31, "magnetic_order_without_4f_moments": "none"}, "notes_on_the_results": {"notes": ["The gap with spin–orbit coupling is HSE06's, less the 0.03 eV that the coupling takes from the gap in VASP's r²SCAN on this structure. That is only an estimate. The least direct gap with it is estimated in the same way. The coupling can't be added in our DFT code, since our PAW files with 4f electrons in the core are only scalar-relativistic."]}, "run_times": {"this_property": ["Our DFT code, HSE06 single point with band energies (40 atoms, 12 k-points, bands at 9 k-points): 16 min on 16 vCPUs (Intel Xeon)."]}}